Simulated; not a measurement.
{"material": "amorphous Si₉Se₉₁", "family": "selector and phase-change alloys", "design": {"base": "Se", "second": "Si", "second_percent": 9, "third": null, "third_percent": 0, "fourth": null, "fourth_percent": 0}, "nominal_atomic_percent": {"Se": 91.0, "Si": 9.0}, "method": "One cell of this glass, which learned potentials quenched from the melt and DFT then relaxed. One cell's values scatter about the glass's. The melts were cooled under a load, which was chosen to bring six trial glasses near their measured densities. So fast a quench leaves more disorder than a real glass has, and the composition may really crystallise or unmix. VASP then calculated the cells in r²SCAN+rVV10 at one k-point, without spin. A cell counts as relaxed if no force is over 0.15 eV/Å. A learned potential proposes how the ions follow a strain or a field, and directions in which it slides are pinned. That can leave one cell's modulus a fifth too high. The moduli are Voigt's averages, an upper bound. Neighbours are counted within 0.4 Å of the sum of their covalent radii but not across four-membered rings, and their means are over the atoms. The mean bond length averages each kind of bond's median. The formation energy is from the elements' crystals and molecules, whose runs had their own cutoff and k-meshes, with no correction. The electrons' responses are plain r²SCAN's. The spectrum is of independent electrons on a finer mesh, with the empty bands raised by HSE06's shift. Tauc's line is fitted where α is 100,000 to 400,000 per cm. The index is at 1550 nm, from that spectrum alone. The index leaves out the defects' absorption, below the Tauc gap or under 0.25 eV in r²SCAN. A nearly gapless cell's index can be a fifth from the others'.", "check_against_measurements": {"summary": "Against measurements on chalcogenide films and glasses, this method's mean error, and its root-mean-square error in a change, were: density 3% low and 4% (32 cases, and 1 with no value); Young's modulus 14% low and 20% (32 cases); index 7% high and 11% (18 cases); dielectric constant κ 4% high and 24% (8 cases, and 2 with no value); Tauc gap 22% low and 29% (27 cases). Over amorphous materials of all sorts, they were 1% high and 2% for 50 bond lengths, and 1% high and 13% for 53 coordination numbers. Between like materials the Tauc gap did no better than predicting no change. There were too few cases to judge dielectric constant κ. No formation energy or thermal conductivity was compared.", "properties": {"density": {"bar": "met", "least_change_taken_as_resolved": "10%"}, "Young's modulus": {"bar": "missed, with an error in a change of 20%, against a bar of 13% and 44% for predicting no change", "least_change_taken_as_resolved": "22%"}, "refractive index": {"bar": "missed, with an error in a change of 11%, against a bar of 3.5% and 22% for predicting no change", "least_change_taken_as_resolved": "13%"}, "mean bond length": {"bar": "missed, with an error in a change of 2.7% among films, against a bar of 2% and 22% for predicting no change", "least_change_taken_as_resolved": "4%"}, "mean coordination number": {"bar": "missed, with an error in a change of 13% (15% among films), against a bar of 10% and 69% for predicting no change", "least_change_taken_as_resolved": "17%"}}, "failed": {"Tauc gap, between like materials": "an error in a change of 29%, against a bar of 9% and 24% for predicting no change"}}, "atoms_in_the_cell": {"Se": 91, "Si": 9}, "density_g_per_cm3": 3.965, "youngs_modulus_gpa": 11.137, "mean_coordination": 2.18, "mean_bond_length_angstrom": 2.341, "formation_energy_ev_per_atom": -0.031, "refractive_index": 2.538, "tauc_gap_ev": 1.282, "bulk_modulus_gpa": 10.294, "shear_modulus_gpa": 4.22, "hse06_gap_between_levels_at_gamma_ev": 1.744, "failures": ["It gave no response to a field. The electrons didn't reach self-consistency."], "structure_from_the_learned_potential": {"cubic_cell_side_angstrom": 14.498, "positions_angstrom": {"Se": [[10.533, 12.447, 6.492], [4.957, 13.944, 6.287], [7.645, 0.25, 11.315], [9.2, 1.561, 10.181], [0.658, 5.055, 1.914], [10.688, 0.169, 6.997], [8.945, 5.365, 9.152], [6.299, 13.624, 9.743], [6.011, 2.673, 14.085], [4.216, 1.382, 10.917], [11.287, 1.28, 4.946], [6.763, 5.739, 2.099], [2.198, 0.356, 4.65], [8.318, 14.313, 0.193], [12.593, 6.356, 8.4], [5.886, 2.631, 3.118], [10.763, 4.736, 5.535], [9.2, 1.176, 1.896], [4.944, 9.422, 13.358], [11.496, 1.344, 1.331], [5.623, 12.73, 4.404], [3.037, 4.383, 13.367], [10.933, 14.494, 10.15], [4.004, 8.198, 2.613], [3.307, 1.425, 8.689], [9.546, 2.783, 4.765], [1.461, 2.059, 6.144], [5.709, 6.135, 4.954], [14.471, 5.292, 5.567], [8.247, 12.466, 5.462], [3.406, 5.965, 5.336], [12.913, 6.998, 6.118], [1.896, 11.747, 13.101], [10.649, 3.682, 12.983], [7.063, 8.813, 5.112], [0.857, 11.194, 2.428], [3.767, 3.636, 2.526], [6.371, 6.16, 12.438], [0.518, 7.464, 1.794], [11.737, 3.545, 0.574], [5.041, 6.894, 10.457], [0.644, 3.206, 9.745], [7.757, 10.323, 10.785], [11.94, 12.611, 2.893], [13.521, 13.705, 12.495], [11.687, 9.004, 1.932], [9.84, 8.669, 7.474], [6.462, 11.353, 1.569], [2.171, 13.913, 8.668], [14.293, 12.363, 5.855], [12.104, 4.563, 11.358], [10.709, 7.697, 11.1], [8.652, 12.116, 0.777], [4.998, 12.959, 0.771], [8.697, 10.457, 4.404], [0.651, 1.652, 0.164], [12.221, 11.11, 1.076], [9.339, 8.849, 1.681], [0.261, 0.385, 3.273], [0.132, 1.298, 12.429], [13.498, 4.651, 3.495], [5.334, 13.065, 12.907], [13.96, 1.161, 6.918], [1.236, 5.364, 10.31], [0.403, 10.95, 9.792], [1.418, 9.057, 5.388], [13.805, 8.856, 9.177], [5.934, 3.082, 5.418], [4.087, 10.589, 10.205], [8.868, 7.807, 14.156], [7.272, 5.876, 7.394], [6.655, 1.058, 6.426], [9.565, 6.372, 4.379], [2.918, 10.714, 5.559], [5.442, 3.351, 10.493], [9.639, 11.261, 11.843], [13.688, 10.133, 5.76], [11.244, 11.21, 10.121], [1.702, 6.598, 8.348], [11.278, 14.246, 12.508], [14.463, 0.102, 9.035], [3.319, 5.063, 7.488], [12.734, 3.096, 9.658], [2.865, 0.819, 0.216], [2.945, 11.843, 3.359], [8.177, 5.552, 0.174], [2.457, 8.018, 0.729], [1.84, 8.093, 11.923], [7.607, 11.806, 8.992], [13.326, 9.55, 12.851], [6.023, 7.947, 1.571]], "Si": [[14.13, 12.717, 3.601], [4.01, 8.636, 11.422], [8.476, 7.365, 6.155], [4.034, 11.277, 12.383], [3.865, 2.865, 0.375], [12.288, 9.314, 10.823], [0.823, 10.144, 11.867], [10.427, 7.034, 8.933], [5.182, 4.216, 12.592]]}}, "structure_relaxed_by_dft": {"cubic_cell_side_angstrom": 14.605, "positions_angstrom": {"Se": [[10.754, 12.792, 6.453], [6.006, 14.007, 6.435], [7.764, 0.33, 11.337], [9.356, 1.641, 10.254], [0.265, 5.214, 1.614], [9.983, 0.219, 6.942], [9.234, 5.405, 9.682], [6.393, 13.792, 9.787], [5.926, 2.638, 14.11], [4.333, 1.533, 10.667], [10.984, 1.358, 4.909], [7.1, 5.774, 2.26], [1.738, 0.852, 4.871], [8.405, 14.359, 0.193], [12.632, 6.181, 8.077], [5.241, 2.287, 3.111], [10.771, 4.758, 5.733], [9.51, 0.413, 2.149], [5.04, 9.562, 13.51], [11.725, 0.668, 1.343], [6.162, 13.02, 4.302], [2.965, 4.328, 13.222], [11.091, 0.037, 10.077], [3.684, 7.856, 2.673], [3.032, 1.921, 8.674], [9.677, 3.13, 4.333], [0.606, 2.412, 6.242], [5.718, 5.19, 5.234], [14.584, 5.925, 5.204], [8.227, 11.835, 4.92], [3.664, 6.215, 5.526], [13.145, 7.518, 6.044], [2.041, 11.92, 13.007], [10.6, 3.18, 13.387], [6.685, 8.494, 5.98], [1.147, 11.326, 2.523], [3.577, 3.818, 2.269], [6.407, 6.167, 12.723], [0.331, 7.607, 1.301], [11.851, 2.933, 0.782], [5.352, 7.066, 10.667], [0.244, 3.452, 9.711], [7.898, 10.516, 10.851], [12.215, 12.332, 3.084], [13.765, 13.902, 12.475], [11.573, 8.707, 2.514], [9.786, 8.695, 7.894], [6.429, 11.52, 1.492], [2.014, 14.434, 8.505], [0.189, 12.656, 5.933], [11.86, 4.659, 12.096], [11.157, 7.794, 11.244], [8.394, 12.036, 0.284], [4.852, 13.054, 0.569], [7.883, 9.66, 4.255], [0.558, 1.763, 0.11], [12.558, 10.581, 1.511], [9.474, 8.646, 1.355], [0.128, 0.426, 3.21], [0.132, 1.46, 12.445], [13.36, 4.97, 3.358], [5.42, 13.258, 12.885], [13.479, 1.209, 7.174], [1.305, 5.434, 10.268], [0.692, 10.915, 9.64], [1.722, 9.307, 5.471], [14.008, 8.965, 9.253], [5.076, 2.889, 5.336], [4.296, 10.634, 10.257], [9.556, 7.133, 14.25], [7.681, 5.5, 7.848], [7.559, 1.076, 6.282], [9.657, 6.578, 4.774], [3.261, 10.921, 5.613], [5.58, 3.502, 10.481], [9.834, 11.475, 11.798], [14.156, 10.443, 6.056], [11.352, 11.347, 9.992], [1.729, 6.901, 8.452], [11.499, 14.309, 12.413], [14.409, 0.161, 9.18], [3.956, 6.508, 7.897], [12.47, 3.816, 9.97], [2.737, 0.828, 0.242], [3.16, 12.097, 3.392], [8.106, 5.197, 0.283], [2.471, 7.947, 0.56], [1.945, 8.188, 11.956], [7.66, 11.92, 9.018], [13.549, 10.066, 12.817], [5.893, 7.863, 2.036]], "Si": [[14.4, 12.799, 3.683], [4.145, 8.748, 11.568], [8.493, 7.279, 6.649], [4.203, 11.396, 12.408], [3.737, 2.875, 0.199], [12.503, 9.581, 10.832], [1.0, 10.278, 11.813], [10.739, 7.046, 9.116], [5.18, 4.224, 12.62]]}}, "run_times": ["melt and quench on a learned NEP in LAMMPS, and an anneal on PET-MAD-S 1.6, 6 runs (100 atoms): 1,095 to 1,357 s each on 4 vCPUs (AMD EPYC).", "r²SCAN+rVV10 relaxation in VASP, 6 runs (100 atoms): 757 to 3,310 s each on 16 vCPUs (AMD EPYC).", "r²SCAN response to a field in VASP, 2 runs (100 atoms): 1,314 to 2,876 s each on 16 vCPUs (AMD EPYC, Intel Xeon).", "r²SCAN+rVV10 force constants in VASP, 2 runs (100 atoms): 434 to 540 s each on 16 vCPUs (AMD EPYC).", "r²SCAN+rVV10 elastic constants in VASP, 6 runs (100 atoms): 632 to 1,214 s each on 16 vCPUs (AMD EPYC, Intel Xeon).", "HSE06 levels in VASP, 4 runs (100 atoms): 175 to 307 s each on 16 vCPUs (AMD EPYC, Intel Xeon).", "r²SCAN optical spectrum in VASP, 4 runs (100 atoms): 441 to 855 s each on 16 vCPUs (AMD EPYC).", "r²SCAN response to a field in VASP, with no result, 2 runs: 69 to 8,486 s each on 16 vCPUs (AMD EPYC)."]}